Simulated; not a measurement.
{"formula": "VO2F", "space_group": "Pnma", "property": "electric field gradients and quadrupole couplings", "method": {"name": "r²SCAN+rVV10", "program": "dft", "known_error": "In our tests on 74 crystals, 83 quadrupole couplings of various elements lay typically 10% from the measured ones, and within 25% four times in five, though small ones can be far off."}, "notes": ["The gradients are for atoms at rest. Vzz is the tensor's principal value of largest size. A coupling is the size of eQVzz/h, for the isotope's tabulated quadrupole moment Q (Stone, IAEA, INDC(NDS)-0833, 2021). A site's number counts its element's sites in the structure's order.", "The remaining notes are on the crystal's structure and ground state.", "In our tests on thirteen oxides of pentavalent V, the gap in r²SCAN was from 13% narrower than the measured one to 30% wider, and more often wider."], "caution": "Some of these results are doubtful; see the notes after them.", "structure": {"cell": {"a": 12.562, "b": 3.554, "c": 4.208}, "sites": [["V", "4c", 0.0924, 0.25, 0.1109], ["O", "4c", 0.0927, 0.25, 0.484], ["O", "4c", 0.4373, 0.25, 0.5027], ["F", "4c", 0.2253, 0.25, 0.0048]], "relaxed_in": "r²SCAN+rVV10", "starting_structure": "a calculated one from the Materials Project"}, "values": {"sites": {"V": {"Vzz_1e21_V_per_m2": -1.28, "asymmetry": 0.55, "Vzz_axis": "at 33° to its shortest bond (to O)", "isotope": "51V", "quadrupole_coupling_size_MHz": 1.61, "highest_NQR_line_MHz": 0.334}, "O1": {"Vzz_1e21_V_per_m2": 1.08, "asymmetry": 0.26, "isotope": "17O", "quadrupole_coupling_size_MHz": 0.667, "highest_NQR_line_MHz": 0.198}, "O2": {"Vzz_1e21_V_per_m2": -5.68, "asymmetry": 0.71, "isotope": "17O", "quadrupole_coupling_size_MHz": 3.51, "highest_NQR_line_MHz": 0.975}, "F": {"Vzz_1e21_V_per_m2": -7.09, "asymmetry": 0.85}}}, "ground_state": {"method": "r²SCAN+rVV10", "program": "dft", "energy_above_hull_meV_per_atom": 8, "magnetic_order": "none"}, "notes_on_the_results": {"notes": ["By Löwdin's projections, V's d orbitals hold 3.15 electrons, and dxy + dx²−y² − (dxz + dyz)/2 − dz² is −0.21, with z along the axis of Vzz. These counts move charge from anions to cations, so they compare only between sites with like neighbours, and to about 0.03 electron. A positive imbalance makes Vzz more positive, but uneven p orbitals, which aren't counted, often outweigh it.", "Where the asymmetry is near 1, Vzz's sign and axis say little.", "The remaining notes are on the crystal's structure and ground state.", "Another structure of this formula, one from the Materials Project in space group Cc, lies 8 meV per atom below the crystal."]}, "run_times": {"this_property": ["r²SCAN+rVV10 single point with electric field gradients (16 atoms, 224 k-points): 22 s on 4 vCPUs (AMD EPYC).", "r²SCAN+rVV10 single point (16 atoms, 224 k-points): 22 s on 4 vCPUs (AMD EPYC).", "Together these used 2.9 vCPU-minutes."]}}